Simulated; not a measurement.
{"formula": "Cr4RuPd", "space_group": "F-43m", "property": "Bader charges", "method": {"name": "r²SCAN, with Bader's analysis of the density", "program": "our DFT code", "known_error": "In our tests on over 100 crystals, our DFT code's and VASP's mean charges of an element differed by 0.01 e in the median, and by about 0.3 e at most, in perchlorates, where our DFT code's match a calculation with all the electrons."}, "notes": ["A Bader charge is not an oxidation state: in a salt it's usually smaller, and in an alloy it also counts how the atoms share the space.", "Our own script averages the atoms' charges, and gives any maximum of the density on a bond between two like atoms of a non-metal or metalloid to those atoms.", "Electrons between the atoms, as in an electride, count as an atom's unless the density has a maximum there."], "values": {"mean_charges_e": {"Cr": 0.36, "Ru": -0.68, "Pd": -0.74}, "mean_basin_volumes_Å3": {"Cr": 10.2, "Ru": 16.9, "Pd": 16.1}}, "structure": {"cell": {"a": 6.654}, "sites": [["Cr", "16e", 0.6233, 0.6233, 0.6233], ["Ru", "4a", 0, 0, 0], ["Pd", "4c", 0.25, 0.25, 0.25]], "relaxed_in": "r²SCAN", "starting_structure": "a calculated one from the Alexandria database"}, "ground_state": {"method": "r²SCAN", "program": "our DFT code", "energy_above_hull_meV_per_atom": 307, "magnetic_order": "none"}, "run_times": {"this_property": ["Our DFT code, r²SCAN single point with Bader charges (6 atoms, 11×11×11 k-mesh): 18 s on 4 vCPUs (Intel Xeon)."]}}